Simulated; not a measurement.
{"material": "In₀.₁₈₇₅Al₀.₈₁₂₅N/GaN on GaN(10−10)", "family": "junctions of wurtzite nitrides and oxides", "design": {"substrate": "GaN", "face": "10-10", "first": "In0.1875Al0.8125N", "second": "GaN"}, "junction": "In₀.₁₈₇₅Al₀.₈₁₂₅N/GaN on GaN(10−10)", "substrate": "GaN", "face": "10-10", "method": "VASP 6.6.1, with our DFT code for larger cells. Each layer is strained to the substrate's lattice and relaxed in r²SCAN+rVV10. Its band edges are HSE06's, plus the shift that spin–orbit coupling gives the valence edge in r²SCAN. A superlattice of the two, relaxed in r²SCAN, lines them up. An alloy's conduction edge is the centre of its lowest unfolded valley. For the first layer, our DFT code then relaxed the small cell and several random ones of 256 atoms in r²SCAN+rVV10, under the same strain, and calculated their levels in HSE06. The random cells' mean edges take the place of the small cell's. They are lined up with that cell by the mean potential at their atoms. The two programs' energies are matched at the small cell's highest filled and lowest empty levels, and our DFT code's unfolded weights are scaled to match VASP's in the small cell. The superlattice, the spin–orbit shift and the structures that are shown are the small cell's.", "check_against_measurements": {"summary": "Against ten measured wurtzite junctions, all with GaN or ZnO as one side, changes in the barrier for holes were worse than predicting none. That comes from ScAlN on GaN, which missed a second-hand value (Jin et al., 2020, as quoted by Lonergan et al., 2026) by 0.79 eV. Our DFT code gives the same barrier within 0.01, and the cause is unchecked. Scandium was left out of these rules after that was seen. The other nine missed by 0.07 on average, where their measured barriers average only 0.11 and none is over 0.25, so they miss the bar too. Of four barriers for electrons, two came out at about half the measured value, and one at over twice it. Larger barriers are unchecked, and the gaps weren't scored.", "properties": {"barrier for electrons": {"bar": "missed, with only four measured junctions against the six needed, which were 0.18 eV off on barriers that average 0.33", "least_change_taken_as_resolved": "0.35 eV"}, "barrier for holes": {"bar": "missed, with an error in a change of 0.25 eV, or 0.09 without one junction with scandium, where predicting no change has 0.17 and the bar is half of that", "least_change_taken_as_resolved": "0.35 eV"}}, "failed": {"barrier for holes, counting one junction with scandium, which was then left out of the family": "an error in a change of 0.25 eV, against a bar of 0.09 and 0.17 for predicting no change"}}, "limits": "The atoms are at rest and the interfaces abrupt. Each layer is taken as coherent and uniform, whether or not it could be grown so. This method's gaps are mostly too small, by up to about 0.3 eV in cubic III–V compounds, 0.5 in cubic II–VI ones and 0.9 in ZnO, so it can close a narrow gap that is really open. In the first layer, the small cell lines indium up in a chain, which tends to lift and split its top valence levels. That is why the edges are from larger cells. The splitting and the structures that are shown, the superlattice's too, have the chain, and aren't the random alloy's. The random cells' standard errors are only from the scatter between them, and their edges aren't known to have converged with their size. In the first layer, the highest level of some random cells is a tail state with little of Γ's weight, and their band itself lies lower. The check against measurements was made without the larger cells, so it doesn't test that step.", "definition": "A barrier is the step in energy that a carrier meets in passing from the first layer into the second, as the mean of the superlattice's two interfaces. For electrons it is the second layer's conduction edge less the first's, and for holes the first layer's valence edge less the second's.", "barriers_eV": {"HSE06": {"electrons": -0.204, "holes": -0.371}, "HSE06 with spin–orbit coupling": {"electrons": -0.204, "holes": -0.377}}, "alignment_as_calculated": "of type I, with both carriers in the second layer, though its smaller barrier is near enough to zero for the method's error to change the type", "first_layer": {"material": "In0.1875Al0.8125N", "cell": "one special quasirandom structure of 32 atoms, and 12 random cells of 256 for its edges", "unstrained_a_by_Vegards_law_A": 3.184, "mean_strain_in_plane_percent": 0.66, "strain_along_growth_axis_percent": -0.38, "mean_tensile_stress_in_plane_GPa": 2.2, "mean_bond_lengths_A": {"Al–N": 1.912, "In–N": 2.106}, "band_gap_eV": {"HSE06": 3.8, "HSE06 with spin–orbit coupling": 3.803}, "standard_errors_of_the_random_cells_mean_eV": {"valence_edge": 0.019, "conduction_edge": 0.006, "gap": 0.023}, "small_cells_HSE06_valleys_above_its_own_conduction_edge_eV": {"Γ": [0.0], "U": [1.66, 1.72, 1.66], "K": [2.1], "M": [2.5, 2.56, 2.5]}, "small_cells_r2SCAN_splitting_of_top_two_valence_bands_by_strain_and_its_low_symmetry_eV": 0.304, "small_cells_own_highest_level_above_the_valence_edge_eV": 0.227, "structure_before_relaxing": {"cell_A": [[10.362, 0.0, 0.0], [0.0, 6.364, 0.0], [0.0, -3.182, 5.493]], "symbols": ["In", "N", "Al", "N", "Al", "N", "Al", "N", "In", "N", "Al", "N", "Al", "N", "In", "N", "Al", "N", "Al", "N", "Al", "N", "Al", "N", "Al", "N", "Al", "N", "Al", "N", "Al", "N"], "positions_A": [[1.295, 0.0, 1.831], [3.238, 0.0, 1.831], [3.886, 1.591, 0.916], [0.648, 1.591, 0.916], [1.295, -1.591, 4.578], [3.238, -1.591, 4.578], [3.886, 0.0, 3.662], [0.648, 0.0, 3.662], [1.295, 3.182, 1.831], [3.238, 3.182, 1.831], [3.886, 4.773, 0.916], [0.648, 4.773, 0.916], [1.295, 1.591, 4.578], [3.238, 1.591, 4.578], [3.886, 3.182, 3.662], [0.648, 3.182, 3.662], [6.476, 0.0, 1.831], [8.419, 0.0, 1.831], [9.067, 1.591, 0.916], [5.829, 1.591, 0.916], [6.476, -1.591, 4.578], [8.419, -1.591, 4.578], [9.067, 0.0, 3.662], [5.829, 0.0, 3.662], [6.476, 3.182, 1.831], [8.419, 3.182, 1.831], [9.067, 4.773, 0.916], [5.829, 4.773, 0.916], [6.476, 1.591, 4.578], [8.419, 1.591, 4.578], [9.067, 3.182, 3.662], [5.829, 3.182, 3.662]]}, "structure_after_relaxing": {"cell_A": [[10.362, 0.0, 0.0], [0.0, 6.364, 0.0], [0.0, -3.182, 5.494]], "symbols": ["In", "N", "Al", "N", "Al", "N", "Al", "N", "In", "N", "Al", "N", "Al", "N", "In", "N", "Al", "N", "Al", "N", "Al", "N", "Al", "N", "Al", "N", "Al", "N", "Al", "N", "Al", "N"], "positions_A": [[1.328, -0.0, 1.825], [3.49, -0.0, 1.828], [3.978, 1.603, 0.889], [0.466, 1.575, 0.777], [1.21, -1.573, 4.594], [3.155, -1.462, 4.664], [3.906, 0.0, 3.705], [0.558, 0.0, 3.787], [1.275, 3.182, 1.809], [3.412, 3.182, 1.688], [3.978, 4.761, 0.889], [0.467, 4.789, 0.777], [1.21, 1.573, 4.594], [3.155, 1.462, 4.664], [3.928, 3.182, 3.711], [0.587, 3.182, 3.804], [6.457, 0.0, 1.836], [8.383, -0.0, 1.844], [8.971, 1.584, 0.902], [5.898, 1.594, 0.894], [6.527, -1.576, 4.572], [8.409, -1.579, 4.567], [9.015, 0.0, 3.674], [5.844, 0.0, 3.684], [6.52, 3.182, 1.812], [8.43, 3.182, 1.83], [8.971, 4.78, 0.902], [5.898, 4.77, 0.894], [6.527, 1.576, 4.572], [8.409, 1.579, 4.567], [9.007, 3.182, 3.682], [6.061, 3.182, 3.664]]}}, "second_layer": {"material": "GaN", "cell": "four atoms", "unstrained_a_by_Vegards_law_A": 3.182, "mean_strain_in_plane_percent": 0.0, "strain_along_growth_axis_percent": -0.0, "mean_tensile_stress_in_plane_GPa": 0.0, "mean_bond_lengths_A": {"Ga–N": 1.947}, "band_gap_eV": {"HSE06": 3.224, "HSE06 with spin–orbit coupling": 3.222}, "HSE06_valleys_above_conduction_edge_eV": {"Γ": [-0.0], "U": [2.18, 2.18, 2.18], "K": [3.11], "M": [3.15, 3.15, 3.15]}, "r2SCAN_splitting_of_top_two_valence_bands_eV": 0.004, "structure_before_relaxing": {"cell_A": [[5.181, 0.0, 0.0], [0.0, 3.182, 0.0], [0.0, -1.591, 2.756]], "symbols": ["Ga", "N", "Ga", "N"], "positions_A": [[1.295, 0.0, 1.837], [3.238, 0.0, 1.837], [3.886, 1.591, 0.919], [0.648, 1.591, 0.919]]}, "structure_after_relaxing": {"cell_A": [[5.181, 0.0, 0.0], [0.0, 3.182, 0.0], [0.0, -1.591, 2.756]], "symbols": ["Ga", "N", "Ga", "N"], "positions_A": [[1.291, 0.0, 1.837], [3.243, 0.0, 1.837], [3.881, 1.591, 0.919], [0.652, 1.591, 0.919]]}}, "superlattice_before_relaxing": {"cell_A": [[10.362, 0.0, 0.0], [0.0, 6.364, 0.0], [0.0, 0.0, 22.01]], "symbols": ["In", "N", "Al", "N", "Al", "N", "Al", "N", "In", "N", "Al", "N", "Al", "N", "In", "N", "Al", "N", "Al", "N", "Al", "N", "Al", "N", "Al", "N", "Al", "N", "Al", "N", "Al", "N", "In", "N", "Al", "N", "Al", "N", "Al", "N", "In", "N", "Al", "N", "Al", "N", "In", "N", "Al", "N", "Al", "N", "Al", "N", "Al", "N", "Al", "N", "Al", "N", "Al", "N", "Al", "N", "Ga", "N", "Ga", "N", "Ga", "N", "Ga", "N", "Ga", "N", "Ga", "N", "Ga", "N", "Ga", "N", "Ga", "N", "Ga", "N", "Ga", "N", "Ga", "N", "Ga", "N", "Ga", "N", "Ga", "N", "Ga", "N", "Ga", "N", "Ga", "N", "Ga", "N", "Ga", "N", "Ga", "N", "Ga", "N", "Ga", "N", "Ga", "N", "Ga", "N", "Ga", "N", "Ga", "N", "Ga", "N", "Ga", "N", "Ga", "N", "Ga", "N", "Ga", "N"], "positions_A": [[1.328, 6.364, 1.825], [3.49, 0.0, 1.828], [3.978, 1.603, 0.889], [0.466, 1.575, 0.777], [1.21, 4.791, 4.594], [3.155, 4.902, 4.664], [3.906, 0.0, 3.705], [0.558, 0.0, 3.787], [1.275, 3.182, 1.809], [3.412, 3.182, 1.688], [3.978, 4.761, 0.889], [0.467, 4.789, 0.777], [1.21, 1.573, 4.594], [3.155, 1.462, 4.664], [3.928, 3.182, 3.711], [0.587, 3.182, 3.804], [6.457, 0.0, 1.836], [8.383, 0.0, 1.844], [8.971, 1.584, 0.902], [5.898, 1.594, 0.894], [6.527, 4.788, 4.572], [8.409, 4.785, 4.567], [9.015, 0.0, 3.674], [5.844, 0.0, 3.684], [6.52, 3.182, 1.812], [8.43, 3.182, 1.83], [8.971, 4.78, 0.902], [5.898, 4.77, 0.894], [6.527, 1.576, 4.572], [8.409, 1.579, 4.567], [9.007, 3.182, 3.682], [6.061, 3.182, 3.664], [1.328, 3.182, 7.319], [3.49, 3.182, 7.321], [3.978, 4.785, 6.382], [0.466, 4.757, 6.271], [1.21, 1.609, 10.088], [3.155, 1.72, 10.158], [3.906, 3.182, 9.199], [0.558, 3.182, 9.281], [1.275, 6.364, 7.303], [3.412, 0.0, 7.181], [3.978, 1.579, 6.382], [0.467, 1.607, 6.271], [1.21, 4.755, 10.088], [3.155, 4.644, 10.158], [3.928, 0.0, 9.204], [0.587, 0.0, 9.297], [6.457, 3.182, 7.33], [8.383, 3.182, 7.338], [8.971, 4.766, 6.396], [5.898, 4.776, 6.388], [6.527, 1.606, 10.066], [8.409, 1.603, 10.06], [9.015, 3.182, 9.167], [5.844, 3.182, 9.177], [6.52, 0.0, 7.306], [8.43, 0.0, 7.324], [8.971, 1.598, 6.396], [5.898, 1.588, 6.388], [6.527, 4.758, 10.066], [8.409, 4.761, 10.06], [9.007, 0.0, 9.176], [6.061, 0.0, 9.158], [1.291, 0.0, 12.825], [3.243, -0.0, 12.825], [3.881, 1.591, 11.906], [0.652, 1.591, 11.906], [1.291, 4.773, 15.58], [3.243, 4.773, 15.58], [3.881, 6.364, 14.662], [0.652, 0.0, 14.662], [1.291, 3.182, 18.336], [3.243, 3.182, 18.336], [3.881, 4.773, 17.417], [0.652, 4.773, 17.417], [1.291, 1.591, 21.092], [3.243, 1.591, 21.092], [3.881, 3.182, 20.173], [0.652, 3.182, 20.173], [1.291, 3.182, 12.825], [3.243, 3.182, 12.825], [3.881, 4.773, 11.906], [0.652, 4.773, 11.906], [1.291, 1.591, 15.58], [3.243, 1.591, 15.58], [3.881, 3.182, 14.662], [0.652, 3.182, 14.662], [1.291, 0.0, 18.336], [3.243, -0.0, 18.336], [3.881, 1.591, 17.417], [0.652, 1.591, 17.417], [1.291, 4.773, 21.092], [3.243, 4.773, 21.092], [3.881, 6.364, 20.173], [0.652, -0.0, 20.173], [6.472, 0.0, 12.825], [8.424, -0.0, 12.825], [9.062, 1.591, 11.906], [5.833, 1.591, 11.906], [6.472, 4.773, 15.58], [8.424, 4.773, 15.58], [9.062, 6.364, 14.662], [5.833, 0.0, 14.662], [6.472, 3.182, 18.336], [8.424, 3.182, 18.336], [9.062, 4.773, 17.417], [5.833, 4.773, 17.417], [6.472, 1.591, 21.092], [8.424, 1.591, 21.092], [9.062, 3.182, 20.173], [5.833, 3.182, 20.173], [6.472, 3.182, 12.825], [8.424, 3.182, 12.825], [9.062, 4.773, 11.906], [5.833, 4.773, 11.906], [6.472, 1.591, 15.58], [8.424, 1.591, 15.58], [9.062, 3.182, 14.662], [5.833, 3.182, 14.662], [6.472, 0.0, 18.336], [8.424, -0.0, 18.336], [9.062, 1.591, 17.417], [5.833, 1.591, 17.417], [6.472, 4.773, 21.092], [8.424, 4.773, 21.092], [9.062, 6.364, 20.173], [5.833, -0.0, 20.173]]}, "superlattice_after_relaxing": {"cell_A": [[10.362, 0.0, 0.0], [0.0, 6.364, 0.0], [0.0, 0.0, 22.01]], "symbols": ["In", "N", "Al", "N", "Al", "N", "Al", "N", "In", "N", "Al", "N", "Al", "N", "In", "N", "Al", "N", "Al", "N", "Al", "N", "Al", "N", "Al", "N", "Al", "N", "Al", "N", "Al", "N", "In", "N", "Al", "N", "Al", "N", "Al", "N", "In", "N", "Al", "N", "Al", "N", "In", "N", "Al", "N", "Al", "N", "Al", "N", "Al", "N", "Al", "N", "Al", "N", "Al", "N", "Al", "N", "Ga", "N", "Ga", "N", "Ga", "N", "Ga", "N", "Ga", "N", "Ga", "N", "Ga", "N", "Ga", "N", "Ga", "N", "Ga", "N", "Ga", "N", "Ga", "N", "Ga", "N", "Ga", "N", "Ga", "N", "Ga", "N", "Ga", "N", "Ga", "N", "Ga", "N", "Ga", "N", "Ga", "N", "Ga", "N", "Ga", "N", "Ga", "N", "Ga", "N", "Ga", "N", "Ga", "N", "Ga", "N", "Ga", "N", "Ga", "N", "Ga", "N", "Ga", "N"], "positions_A": [[1.326, 6.364, 1.823], [3.481, -0.0, 1.851], [3.989, 1.574, 0.891], [0.468, 1.568, 0.747], [1.219, 4.791, 4.611], [3.161, 4.895, 4.659], [3.907, -0.0, 3.716], [0.563, -0.0, 3.798], [1.263, 3.182, 1.792], [3.396, 3.182, 1.632], [3.989, 4.789, 0.891], [0.468, 4.796, 0.747], [1.219, 1.573, 4.611], [3.161, 1.469, 4.659], [3.919, 3.182, 3.674], [0.596, 3.182, 3.808], [6.47, -0.0, 1.885], [8.395, -0.0, 1.87], [8.976, 1.579, 0.923], [5.891, 1.593, 0.986], [6.527, 4.787, 4.588], [8.414, 4.783, 4.577], [9.022, -0.0, 3.692], [5.847, 0.0, 3.714], [6.534, 3.182, 1.853], [8.446, 3.182, 1.849], [8.976, 4.785, 0.923], [5.891, 4.771, 0.986], [6.527, 1.577, 4.588], [8.414, 1.581, 4.577], [9.016, 3.182, 3.697], [6.057, 3.182, 3.69], [1.323, 3.182, 7.368], [3.484, 3.182, 7.306], [3.974, 4.785, 6.379], [0.478, 4.758, 6.298], [1.221, 1.616, 10.152], [3.131, 1.739, 10.096], [3.915, 3.182, 9.168], [0.538, 3.182, 9.347], [1.271, 6.364, 7.357], [3.406, -0.0, 7.182], [3.974, 1.579, 6.379], [0.478, 1.606, 6.298], [1.221, 4.748, 10.152], [3.131, 4.625, 10.096], [3.932, 0.0, 9.212], [0.573, 0.0, 9.376], [6.46, 3.182, 7.319], [8.387, 3.182, 7.33], [8.979, 4.767, 6.4], [5.896, 4.776, 6.394], [6.518, 1.608, 10.039], [8.408, 1.604, 10.021], [9.011, 3.182, 9.153], [5.848, 3.182, 9.154], [6.521, 0.0, 7.3], [8.434, -0.0, 7.321], [8.979, 1.597, 6.4], [5.896, 1.588, 6.394], [6.518, 4.756, 10.039], [8.408, 4.76, 10.021], [9.004, -0.0, 9.168], [6.062, 0.0, 9.142], [1.287, 0.0, 12.827], [3.25, 0.0, 12.801], [3.87, 1.621, 11.903], [0.651, 1.595, 11.927], [1.29, 4.774, 15.568], [3.246, 4.778, 15.583], [3.883, 6.364, 14.65], [0.651, 0.0, 14.656], [1.29, 3.182, 18.301], [3.247, 3.182, 18.35], [3.885, 4.773, 17.422], [0.649, 4.772, 17.392], [1.286, 1.585, 21.03], [3.264, 1.572, 21.145], [3.872, 3.182, 20.202], [0.66, 3.182, 20.122], [1.286, 3.182, 12.843], [3.243, 3.182, 12.861], [3.87, 4.744, 11.903], [0.651, 4.769, 11.927], [1.29, 1.59, 15.568], [3.246, 1.586, 15.583], [3.887, 3.182, 14.679], [0.646, 3.182, 14.666], [1.289, -0.0, 18.296], [3.244, 0.0, 18.336], [3.885, 1.591, 17.422], [0.649, 1.592, 17.392], [1.286, 4.779, 21.03], [3.264, 4.792, 21.145], [3.878, 6.364, 20.173], [0.655, -0.0, 20.11], [6.46, 0.0, 12.774], [8.416, 0.0, 12.799], [9.058, 1.595, 11.881], [5.84, 1.593, 11.814], [6.472, 4.775, 15.563], [8.422, 4.775, 15.573], [9.059, 6.364, 14.645], [5.835, 0.0, 14.625], [6.47, 3.182, 18.344], [8.423, 3.182, 18.349], [9.058, 4.773, 17.418], [5.837, 4.773, 17.409], [6.474, 1.59, 21.111], [8.412, 1.589, 21.129], [9.062, 3.182, 20.197], [5.826, 3.182, 20.19], [6.463, 3.182, 12.782], [8.416, 3.182, 12.807], [9.058, 4.77, 11.881], [5.84, 4.771, 11.814], [6.472, 1.589, 15.563], [8.422, 1.589, 15.573], [9.056, 3.182, 14.651], [5.838, 3.182, 14.632], [6.473, -0.0, 18.34], [8.423, 0.0, 18.345], [9.058, 1.591, 17.418], [5.837, 1.591, 17.409], [6.474, 4.774, 21.111], [8.412, 4.775, 21.129], [9.06, 6.364, 20.191], [5.831, -0.0, 20.184]]}, "run_times": ["r²SCAN+rVV10 relaxation of the 32-atom cell in our DFT code (32 atoms): 14 s on 16 vCPUs (Intel Xeon).", "HSE06 levels of the 32-atom cell in our DFT code (32 atoms): 29 s on 16 vCPUs (Intel Xeon).", "r²SCAN+rVV10 relaxation of a random cell of 256 atoms in our DFT code, 12 runs (256 atoms): 93 to 431 s each on 32 vCPUs (AMD EPYC, Intel Xeon).", "HSE06 levels of a random cell of 256 atoms in our DFT code, 6 runs (256 atoms): 80 to 295 s each on 32 vCPUs (AMD EPYC, Intel Xeon).", "HSE06 levels of a random cell of 256 atoms in our DFT code, 6 runs (256 atoms): 13 to 19 s each on one H100."]}